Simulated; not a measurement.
{"formula": "HgI3", "space_group": "C2", "property": "Bader charges", "method": {"name": "r²SCAN+rVV10, with Bader's analysis of the density", "program": "our DFT code", "known_error": "In our tests on over 100 crystals, our DFT code's and VASP's mean charges of an element differed by 0.01 e in the median, and by about 0.3 e at most, in perchlorates, where our DFT code's match a calculation with all the electrons."}, "notes": ["Sites are numbered by element in the order of the structure's list, and are given only where an element's atoms differ by 0.05 e or more.", "A Bader charge is not an oxidation state: in a salt it's usually smaller, and in an alloy it also counts how the atoms share the space.", "Our own script averages the atoms' charges, and gives any maximum of the density on a bond between two like atoms of a non-metal or metalloid to those atoms.", "The values leave out spin–orbit coupling.", "The remaining notes are on the crystal's structure and ground state.", "The gap of a halide in r²SCAN+rVV10 is typically 25 to 35% too narrow, by our tests.", "With spin–orbit coupling a gap in r²SCAN+rVV10 is usually too narrow, so it needn't be nearer the real one than the gap without."], "caution": "The crystal's structure or ground state is in some doubt; see the notes after the results.", "structure": {"cell": {"a": 12.487, "b": 6.898, "c": 8.508, "beta": 118.06}, "sites": [["Hg", "4c", 0.1863, 0, 0.0804], ["I", "2a", 0, 0.7259, 0], ["I", "2b", 0, 0.7549, 0.5], ["I", "4c", 0.1089, 0.2548, 0.788], ["I", "4c", 0.2364, 0.2625, 0.3658]], "relaxed_in": "r²SCAN+rVV10", "starting_structure": "a calculated one from the Open Quantum Materials Database"}, "values": {"mean_charges_e": {"Hg": 0.44, "I": -0.15}, "charges_of_unlike_sites_e": {"I1": -0.22, "I2": 0.03, "I3": -0.2, "I4": -0.15}, "mean_basin_volumes_Å3": {"Hg": 26.9, "I": 44.9}}, "ground_state": {"method": "r²SCAN+rVV10", "program": "our DFT code", "energy_above_hull_meV_per_atom": 8, "magnetic_order": "none"}, "notes_on_the_results": {"notes": ["The remaining notes are on the crystal's structure and ground state.", "Learned potentials relaxed some other structures of this formula and put them higher, and DFT didn't calculate them, so one may still be lower."]}, "run_times": {"this_property": ["Our DFT code, r²SCAN+rVV10 single point with Bader charges (8 atoms, 120 k-points): 60 s on 4 vCPUs (Intel Xeon)."]}}